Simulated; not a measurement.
{"formula": "KZn2(HPO4)(PO4)", "space_group": "P-1", "property": "relaxed structure and formation energy", "method": {"name": "r²SCAN", "program": "dft", "known_error": "On oxides and halides in our tests, it missed measured formation enthalpies by 0.07 eV per atom and volumes by 1% on average. Its competing phases and elements may have used any of our builds. Put on one zero, their energies agreed within 0.13 meV per atom in nine of ten, but about one magnetic run in fifty ended in another state."}, "notes": ["The hull is built from a list of measured and predicted phases of these elements, in the same method. Most of those were relaxed by a learned potential and then loosely by DFT, which in a few left the potential's cell as it was.", "A label such as Zn1 counts that element's sites, in the structure's order.", "The formation energy is relative to bcc K, hcp Zn, H₂ molecules, black P (measured enthalpies usually start from red P or else from white P, which lies higher) and O₂ molecules.", "Our list of phases has no other structure of this formula, so none was compared.", "The gap in r²SCAN is typically 20 to 30% too narrow, by our tests."], "structure": {"cell": {"a": 5.2, "b": 8.848, "c": 9.453, "alpha": 97.1, "beta": 101.8, "gamma": 107.02}, "sites": [["K", "2i", 0.0939, 0.3026, 0.3201], ["Zn", "2i", 0.1858, 0.8868, 0.109], ["Zn", "2i", 0.2752, 0.3843, 0.7643], ["H", "2i", 0.4645, 0.9237, 0.606], ["P", "2i", 0.3514, 0.7503, 0.3961], ["P", "2i", 0.4126, 0.2452, 0.0532], ["O", "2i", 0.0871, 0.6073, 0.3299], ["O", "2i", 0.2134, 0.2332, 0.8991], ["O", "2i", 0.2451, 0.1129, 0.1211], ["O", "2i", 0.3142, 0.7758, 0.9657], ["O", "2i", 0.3471, 0.8095, 0.5606], ["O", "2i", 0.3599, 0.8921, 0.3161], ["O", "2i", 0.3913, 0.3006, 0.5967], ["O", "2i", 0.464, 0.4067, 0.1514]], "relaxed_in": "r²SCAN", "before_relaxation": {"source": "a measured one from the Crystallography Open Database", "space_group": "P-1", "cell": {"a": 5.132, "b": 8.777, "c": 9.301, "alpha": 97.08, "beta": 101.5, "gamma": 106.83}, "sites": [["K", "2i", 0.0925, 0.3045, 0.3223], ["Zn", "2i", 0.1804, 0.8867, 0.1075], ["Zn", "2i", 0.279, 0.3852, 0.7632], ["H", "2i", 0.4455, 0.8859, 0.5991], ["P", "2i", 0.3463, 0.7503, 0.3972], ["P", "2i", 0.413, 0.2452, 0.0537], ["O", "2i", 0.084, 0.6102, 0.3351], ["O", "2i", 0.2166, 0.2384, 0.902], ["O", "2i", 0.2409, 0.113, 0.1188], ["O", "2i", 0.3191, 0.7795, 0.9659], ["O", "2i", 0.3478, 0.811, 0.5612], ["O", "2i", 0.3528, 0.8899, 0.3159], ["O", "2i", 0.4006, 0.3022, 0.5975], ["O", "2i", 0.4698, 0.4047, 0.1547]]}}, "values": {"formation_energy_eV_per_atom": -2.144, "energy_above_hull_meV_per_atom": 0, "cohesive_energy_eV_per_atom": 4.69, "band_gap_eV": 4.7, "gap_is_direct": false, "least_direct_gap_eV": 4.77, "density_g_per_cm3": 3.0, "volume_Å3_per_atom": 14.26, "magnetic_order": "none", "dimensions_of_bonding": 3, "is_polar": false, "nearest_neighbours_Å": {"H–O": 1.0, "P–O": 1.52, "Zn–O": 1.9, "K–O": 2.7}, "neighbours": {"K": "6 O at 2.70 to 2.94 Å [1 more O at 3.37 Å]", "Zn1 and Zn2": "4 O at 1.90 to 2.02 Å [ZnO₄ tetrahedron, angles 99 to 119°]", "H": "1 O at 1.00 Å, facing 1 O at 1.61 Å (O–H···O 177°)", "P1 and P2": "4 O at 1.52 to 1.58 Å", "O1, O3, O4, O7 and O8": "1 P at 1.52 to 1.54 Å, 1 Zn at 1.90 to 1.95 Å (P–O–Zn 126 to 145°) and 1 K at 2.70 to 2.94 Å", "O2": "1 P at 1.58 Å and 2 Zn at 1.96 and 2.02 Å", "O5": "1 H at 1.00 Å, 1 P at 1.58 Å and 1 K at 2.74 Å", "O6": "1 P at 1.54 Å and 1 Zn at 1.97 Å (P–O–Zn 129°)"}, "shortest_distances_of_other_pairs_Å": {"Zn–Zn": 3.38, "K–Zn": 3.88}, "lowest_mixture_of_other_formulas": [{"formula": "KZn4(PO4)3", "space_group": "Pccn", "share_of_atoms": 0.714, "formation_energy_eV_per_atom": -2.21, "structure_is_from": "the Materials Project"}, {"formula": "KH2PO4", "space_group": "Fdd2", "share_of_atoms": 0.286, "formation_energy_eV_per_atom": -1.964, "structure_is_from": "the Materials Project"}], "energy_above_that_mixture_meV_per_atom": -5}, "measured": ["Measured at an unlisted temperature: a = 5.132 Å, b = 8.777 Å, c = 9.301 Å, α = 97.08°, β = 101.50° and γ = 106.83° (Echavarria et al., Inorganica Chimica Acta 343, 51, 2003; COD 1536603). The relaxed volume is 3.5% larger. In the measured cell, the relaxed fractional coordinates put every atom but H within 0.06 Å of its measured place, and every H within 0.32 Å. A measured place of H is often rough, above all where it was found with X-rays, which hardly see H and put it too near the atom that it is bonded to."], "notes_on_the_results": {"notes": ["DFT reaches this structure both by itself and after a learned potential has taken the relaxation's first steps. No distortion of lower symmetry was looked for, except any that an order of spins or orbitals brings, so the crystal may be unstable against one.", "Through its 4 O, each Zn shares corners with 1 Zn (Zn–O–Zn 117°) and 4 P. Through its 4 O, P1 shares corners with 3 Zn. Through its 4 O, P2 shares corners with 5 Zn. That count leaves out K.", "The relaxed crystal is itself among the listed phases, one from the Materials Project, and the Materials Project or the COD lists a sample in its space group.", "No moments survive from a start with parallel spins.", "The band gap is indirect, from a point near k = (0.35, −0.34, 0.33) to Γ. The least direct gap lies at Γ. Here k is in the reciprocal axes of the conventional cell."]}, "run_times": {"relaxation_and_ground_state": ["The learned potential PET-MAD, first guess at the structure, which DFT may not use (28 atoms): 17 s on 4 vCPUs (AMD EPYC).", "r²SCAN single point, 3 runs (28 atoms): from 10 s (24 k-points, spin-polarised) to 25 s (112 k-points) on 16 vCPUs (AMD EPYC), summing to 47 s.", "r²SCAN relaxation, 2 runs (28 atoms): 12 s (24 k-points, 6 steps) and 17 s (16 k-points, 9 steps) on 16 vCPUs (AMD EPYC).", "r²SCAN single point with band energies, 2 runs (28 atoms, 24 k-points): 12 s (bands at 22 k-points) and 22 s (bands at 114 k-points) on 16 vCPUs (AMD EPYC).", "Together these used 30 vCPU-minutes."]}}